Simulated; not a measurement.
{"formula": "ZnMoO4", "space_group": "P2/c", "property": "elastic stiffness", "method": {"name": "r²SCAN, from the stresses under strains of about 1% with the atoms relaxed, at 0 K", "program": "dft", "known_error": "In our tests of r²SCAN on semiconductors and insulators without moments, the bulk modulus was typically 6% from the measured one (167 crystals), and the shear modulus 4%, mostly too high (57)."}, "notes": ["The constants are the independent ones, in Voigt's notation, with x along a and y in the plane of a and b.", "The first three moduli are a polycrystal's, as Hill's means of Reuss's and Voigt's bounds, and they give the sound speeds and the Debye temperature. The hydrostatic bulk modulus is a single crystal's, in the limit of zero pressure. The minimum conductivity is Cahill's estimate of what vibrations alone would carry in the same solid fully disordered, at high temperature, and isn't the crystal's.", "An elastically stable crystal can still have unstable vibrations.", "The remaining notes are on the crystal's structure and ground state.", "The gap in r²SCAN is typically 20 to 30% too narrow, by our tests."], "caution": "Some of these results are doubtful; see the notes after them.", "structure": {"cell": {"a": 4.677, "b": 5.742, "c": 4.869, "beta": 90.13}, "sites": [["Zn", "2e", 0, 0.1873, 0.25], ["Mo", "2f", 0.5, 0.6898, 0.25], ["O", "4g", 0.2444, 0.1232, 0.5942], ["O", "4g", 0.2825, 0.3946, 0.0598]], "relaxed_in": "r²SCAN", "starting_structure": "a calculated one from the Materials Project"}, "values": {"bulk_modulus_GPa": 148, "shear_modulus_GPa": 37.7, "young_modulus_GPa": 104, "poisson_ratio": 0.38, "elastically_stable": true, "elastic_constants_GPa": {"C11": 235, "C12": 99.7, "C13": 121, "C22": 188, "C23": 111, "C33": 286, "C44": 40.1, "C55": 69.4, "C66": 13.0, "C15": 14.5, "C25": 12.2, "C35": 6.9, "C46": -12.6}, "density_g_per_cm3": 5.72, "hydrostatic_bulk_modulus_GPa": 144, "bulk_modulus_bounds_GPa": [144, 153], "shear_modulus_bounds_GPa": [25.7, 49.6], "universal_anisotropy_index": 4.7, "bulk_over_shear_modulus": 3.94, "young_moduli_along_x_y_z_GPa": [163, 129, 199], "linear_compressibilities_along_x_y_z_per_TPa": [2.22, 3.5, 1.22], "longitudinal_sound_speed_km_per_s": 5.89, "transverse_sound_speed_km_per_s": 2.56, "mean_sound_speed_km_per_s": 2.9, "debye_temperature_K": 389, "minimum_lattice_thermal_conductivity_W_per_m_K": 1.2}, "measured": ["Measured on ZnMoO4 (P-1): density 4.34 g/cm³."], "ground_state": {"method": "r²SCAN", "program": "dft", "energy_above_hull_meV_per_atom": 0, "magnetic_order": "none"}, "notes_on_the_results": {"notes": ["The crystal is so anisotropic that its polycrystal's shear modulus, and what follows from that, is only a rough guide."]}, "run_times": {"this_property": ["r²SCAN relaxation in a fixed cell for the elastic constants, 9 runs (12 atoms, 150 k-points): from 10 s (2 steps) to 65 s (8 steps) on 16 vCPUs, summing to 4.8 min."]}}